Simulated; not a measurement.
{"material": "amorphous SiO₂/largely crystalline HfO₂ with an oxide layer of 50% Sc and 50% Sr", "family": "dipole layers between amorphous silica and largely crystalline hafnia", "design": {"dopant": "Sr", "codopant": "Sc", "share": 50}, "added_cations_1e14_per_cm2": {"Sc": 3.63, "Sr": 3.63}, "method": "Learned potentials made this structure. NEP89 quenched the two films, and PET-MAD relaxed them, and then, with every mass set to 25 u, melted the middle of the stack at 5000 K, held it at 3200 K for 4.5 ps, cooled it to 1400 K in 9 ps and then to 100 K, and relaxed it. r²SCAN at 500 eV (PAW, Γ point, dipole correction) then relaxed it for up to 12 steps, towards 0.12 eV/Å. Atoms tagged 0 stayed where the potentials put them, and those tagged 2 moved as one body. The undoped stacks' and crystalline oxides' values were calculated beforehand in the DFT code, with the same PAW files. A threshold shift is the vacuum step of a blank, which is the same stack with a layer of HfO₂, less this stack's.", "check_against_measurements": "This method missed its check: for six elements, differences between mean shifts were 0.32 V off, where 0.25 was allowed and predicting no change gives 0.44. That supports a large change's direction, and not its size. The other quantities are unchecked. Measured with Sc alone, in other stacks: −0.05 V for a whole film of its oxide, with fixed charge taken out (Adachi et al., ECS Transactions 11(4), 157, 2007). Measured with Sr alone, in other stacks: the most negative of five caps of unknown dose (Kirsch et al., Applied Physics Letters, 2008), whose shifts were 0.25 to 0.6 V in size (Sivasubramani et al., VLSI Symposium 2007).", "limits": "There is no silicon channel, gate metal or fixed charge, and the layer was put at the interface by hand. The potentials have no explicit long-range electrostatics. PET-MAD's energies favour large dipoles more than r²SCAN's do, so it probably exaggerates differences between layers. The slab's free faces can set its gap. The melt's height is fixed by an assumed volume for each oxide, which the added thickness mostly repeats.", "note": "This is one small glass. Its step scatters from glass to glass by 0.6 to 1.2 V, depending on the layer, so only the mean of many is a prediction. A state's shares are as the DFT code divides it among the atoms, and another division would give other shares.", "zero_of_the_shifts": "The blank only adds HfO₂ to HfO₂, which should shift nothing, yet its vacuum step lies 0.26 ± 0.05 V from that of the stack with no layer, for an unknown cause. So the zero of these shifts is unsure by about that much, and those from the blank were mostly more negative than the measured ones.", "threshold_shift_of_all_cells_V": {"mean": -0.715, "standard_error": 0.079, "cells": 128, "mean_from_the_stack_with_no_layer": -0.45}, "r2SCAN": {"vacuum_step_hafnia_less_silica_eV": -1.066, "slab_gap_eV": 3.889, "highest_filled_state_shares": {"O": 0.93, "Si": 0.0, "Hf": 0.01, "Sc": 0.04, "Sr": 0.02}, "lowest_empty_state_shares": {"O": 0.4, "Si": 0.0, "Hf": 0.6, "Sc": 0.0, "Sr": 0.0}, "threshold_shift_V": -0.348, "largest_force_left_eV_per_angstrom": 0.079, "dopants": {"Sc": {"effective_coordination_number": 4.8, "oxygen_bond_angstrom": 2.083, "share_of_its_oxygens_on_Si": 0.39, "share_of_its_oxygens_on_Hf": 0.56}, "Sr": {"effective_coordination_number": 4.63, "oxygen_bond_angstrom": 2.491, "share_of_its_oxygens_on_Si": 0.39, "share_of_its_oxygens_on_Hf": 0.61}}, "Si_O_Si_bridges": 42, "oxygens_on_one_Si": 11, "O_O_bonds": 0}, "structure_from_the_learned_potentials": {"cell_angstrom": [10.5, 10.5, 29.0], "elements": "O O O O O Si Si O Si Si Si O Si Si O O O Si O Si Si O O Si Si Si O O O O O Si O O O O O O O O Si O O O Si O O O O O O O O Si O O O Si Si O Si Si Si O Si O Si O O O O O Hf O O O Hf O Hf O O O O O O O Hf O O O Hf Hf O O O O Hf O O O O O O Hf Hf O Hf O Hf O O Hf O O Hf Hf O O Hf O Hf O Hf O Hf O Hf O O Hf O Hf O O Hf O O O O O O O Hf Hf O Sc O Sc Sr O Sr Sc O O O O O O Sc Sr Sr O", "tags": "101011000000111100101101001100010011001110100001010111001011010010110110211222221212112212212221212111111112222111222112211211122212121221211211111111111111111111", "positions_angstrom": [[7.29, 0.93, 12.662], [6.463, 9.793, 5.27], [4.996, 6.272, 12.457], [7.145, 3.904, 5.651], [4.082, 5.348, 10.076], [9.283, 0.682, 9.039], [5.062, 9.721, 6.108], [4.737, 3.018, 6.194], [2.286, 0.317, 6.188], [1.471, 7.931, 7.457], [6.609, 5.971, 8.543], [3.157, 4.156, 7.924], [1.186, 7.061, 10.367], [7.072, 9.813, 12.832], [1.389, 7.979, 9.064], [5.952, 3.16, 13.62], [5.326, 6.929, 8.169], [5.747, 4.28, 6.386], [2.023, 7.677, 11.606], [3.699, 2.698, 7.384], [9.606, 8.906, 11.242], [5.625, 2.41, 11.102], [3.79, 0.089, 5.552], [6.728, 2.527, 12.333], [8.681, 3.822, 6.219], [6.807, 9.943, 8.537], [9.714, 9.92, 9.95], [4.137, 0.312, 10.524], [4.597, 8.189, 5.998], [6.177, 4.528, 7.936], [0.676, 4.201, 8.563], [4.327, 1.951, 10.205], [8.748, 3.639, 7.839], [8.982, 10.395, 5.331], [7.092, 9.301, 14.337], [6.521, 6.141, 10.164], [1.889, 9.407, 6.899], [8.011, 6.479, 7.822], [9.804, 2.068, 9.757], [7.675, 0.783, 8.912], [2.798, 4.482, 9.555], [4.516, 2.015, 8.603], [4.245, 7.518, 18.017], [9.978, 0.842, 7.547], [9.97, 1.032, 5.931], [5.452, 10.163, 7.647], [8.366, 7.775, 5.508], [3.045, 3.019, 10.402], [2.732, 6.909, 7.204], [10.087, 7.387, 10.786], [0.962, 0.732, 5.324], [2.191, 9.018, 13.962], [0.32, 1.926, 13.892], [1.269, 8.178, 12.946], [9.45, 2.54, 5.572], [2.49, 1.681, 7.061], [4.397, 7.962, 10.539], [7.912, 9.303, 5.849], [4.993, 9.429, 10.785], [6.378, 9.348, 9.928], [9.066, 6.73, 6.563], [5.001, 6.43, 10.875], [4.341, 6.862, 6.859], [4.889, 5.607, 5.954], [3.878, 0.993, 16.298], [9.337, 5.275, 5.881], [9.992, 3.29, 8.753], [5.538, 9.507, 12.325], [0.046, 7.358, 6.893], [1.63, 5.505, 10.259], [8.143, 9.011, 11.898], [7.828, 9.237, 7.483], [9.522, 9.396, 22.19], [1.638, 5.62, 19.457], [5.89, 5.298, 15.744], [0.135, 0.646, 21.911], [6.854, 7.646, 23.281], [5.703, 2.396, 23.72], [4.263, 2.394, 22.201], [2.894, 9.387, 23.663], [6.657, 9.308, 19.721], [0.45, 5.896, 23.726], [1.048, 0.239, 18.753], [5.703, 5.899, 23.72], [9.162, 5.92, 20.106], [6.759, 2.387, 19.856], [6.855, 4.146, 23.286], [2.893, 5.891, 23.674], [4.276, 4.254, 18.105], [0.136, 4.144, 21.914], [9.52, 2.396, 22.193], [2.95, 7.504, 19.597], [2.857, 0.644, 21.715], [5.383, 4.144, 21.904], [2.894, 2.386, 23.679], [3.365, 6.561, 15.39], [9.521, 5.896, 22.189], [3.845, 0.877, 18.003], [0.451, 2.393, 23.73], [9.23, 2.309, 19.966], [9.5, 4.284, 18.138], [6.874, 3.649, 17.66], [0.68, 5.832, 16.54], [6.766, 3.408, 15.584], [10.495, 6.017, 18.342], [6.694, 8.554, 17.084], [10.443, 9.277, 18.046], [5.384, 7.642, 21.895], [4.266, 5.892, 22.2], [2.86, 7.632, 21.715], [8.142, 2.4, 23.658], [7.873, 7.692, 19.567], [4.815, 2.354, 16.216], [4.661, 10.112, 16.013], [1.603, 7.641, 23.3], [1.601, 4.141, 23.306], [8.111, 4.146, 21.701], [9.256, 9.391, 20.041], [5.4, 2.396, 18.38], [8.11, 0.65, 21.701], [6.851, 0.647, 23.284], [4.112, 5.907, 20.151], [2.626, 0.867, 19.63], [8.142, 9.397, 23.651], [2.945, 4.18, 19.65], [4.124, 2.392, 20.092], [7.88, 0.582, 19.569], [2.858, 4.134, 21.722], [0.452, 9.394, 23.727], [4.268, 9.392, 22.192], [8.932, 0.217, 17.778], [1.603, 0.642, 23.302], [0.659, 6.888, 13.724], [0.139, 7.647, 21.906], [8.087, 4.029, 19.492], [5.703, 9.396, 23.714], [8.143, 5.9, 23.653], [6.806, 6.012, 18.966], [8.113, 7.644, 21.699], [3.697, 9.425, 19.936], [6.464, 0.673, 17.949], [5.381, 0.646, 21.899], [7.609, 10.191, 16.173], [5.369, 5.862, 17.582], [1.201, 7.9, 18.788], [5.255, 9.427, 18.097], [0.826, 9.099, 16.288], [0.945, 0.128, 14.737], [4.097, 4.75, 14.037], [1.757, 2.676, 19.161], [4.76, 8.233, 14.437], [8.908, 1.745, 14.078], [9.411, 0.072, 15.145], [0.145, 9.302, 12.442], [2.378, 1.16, 15.758], [8.644, 3.6, 15.022], [8.186, 3.188, 12.244], [9.181, 7.602, 18.023], [1.587, 7.262, 15.587], [9.93, 4.632, 13.353], [0.052, 2.259, 17.539], [7.239, 1.458, 15.432]]}, "structure_after_r2SCAN": {"cell_angstrom": [10.5, 10.5, 29.0], "elements": "O O O O O Si Si O Si Si Si O Si Si O O O Si O Si Si O O Si Si Si O O O O O Si O O O O O O O O Si O O O Si O O O O O O O O Si O O O Si Si O Si Si Si O Si O Si O O O O O Hf O O O Hf O Hf O O O O O O O Hf O O O Hf Hf O O O O Hf O O O O O O Hf Hf O Hf O Hf O O Hf O O Hf Hf O O Hf O Hf O Hf O Hf O Hf O O Hf O Hf O O Hf O O O O O O O Hf Hf O Sc O Sc Sr O Sr Sc O O O O O O Sc Sr Sr O", "tags": "101011000000111100101101001100010011001110100001010111001011010010110110211222221212112212212221212111111112222111222112211211122212121221211211111111111111111111", "positions_angstrom": [[7.186, 0.814, 12.602], [6.463, 9.793, 5.27], [5.063, 6.23, 12.444], [7.145, 3.904, 5.651], [4.157, 5.238, 10.106], [9.272, 0.696, 9.03], [5.062, 9.721, 6.108], [4.737, 3.018, 6.194], [2.286, 0.317, 6.188], [1.471, 7.931, 7.457], [6.609, 5.971, 8.543], [3.157, 4.156, 7.924], [1.2, 7.063, 10.36], [7.024, 9.699, 12.73], [1.43, 8.0, 9.066], [5.72, 2.96, 13.587], [5.326, 6.929, 8.169], [5.747, 4.28, 6.386], [1.971, 7.635, 11.663], [3.699, 2.698, 7.384], [9.581, 8.874, 11.161], [5.562, 2.335, 11.061], [3.79, 0.089, 5.552], [6.61, 2.404, 12.325], [8.681, 3.822, 6.219], [6.807, 9.943, 8.537], [9.706, 9.91, 9.89], [4.063, 0.249, 10.494], [4.597, 8.189, 5.998], [6.177, 4.528, 7.936], [0.676, 4.201, 8.563], [4.263, 1.888, 10.187], [8.748, 3.639, 7.839], [8.982, 10.395, 5.331], [7.119, 9.132, 14.207], [6.551, 6.143, 10.156], [1.889, 9.407, 6.899], [8.011, 6.479, 7.822], [9.783, 2.077, 9.76], [7.662, 0.788, 8.907], [2.828, 4.46, 9.556], [4.516, 2.015, 8.603], [4.224, 7.067, 17.964], [9.978, 0.842, 7.547], [9.97, 1.032, 5.931], [5.452, 10.163, 7.647], [8.366, 7.775, 5.508], [2.988, 2.969, 10.382], [2.732, 6.909, 7.204], [10.09, 7.377, 10.698], [0.962, 0.732, 5.324], [2.067, 9.072, 13.965], [0.203, 2.06, 14.065], [1.178, 8.203, 12.96], [9.45, 2.54, 5.572], [2.49, 1.681, 7.061], [4.355, 7.878, 10.498], [7.912, 9.303, 5.849], [4.923, 9.36, 10.754], [6.315, 9.337, 9.901], [9.066, 6.73, 6.563], [5.034, 6.384, 10.863], [4.341, 6.862, 6.859], [4.889, 5.607, 5.954], [3.659, 0.653, 16.308], [9.337, 5.275, 5.881], [9.982, 3.31, 8.774], [5.472, 9.383, 12.291], [0.046, 7.358, 6.893], [1.712, 5.534, 10.208], [8.097, 8.936, 11.769], [7.828, 9.237, 7.483], [9.402, 8.94, 22.135], [1.489, 5.209, 19.313], [5.509, 4.997, 15.8], [0.015, 0.19, 21.856], [6.734, 7.19, 23.226], [5.582, 1.94, 23.666], [4.143, 1.938, 22.146], [2.774, 8.931, 23.608], [6.59, 8.839, 19.526], [0.33, 5.44, 23.672], [0.927, -0.3, 18.888], [5.583, 5.443, 23.666], [9.13, 5.45, 20.028], [6.67, 1.961, 19.793], [6.735, 3.69, 23.232], [2.773, 5.435, 23.62], [4.025, 3.75, 18.083], [0.016, 3.688, 21.859], [9.4, 1.94, 22.138], [2.851, 7.065, 19.464], [2.737, 0.188, 21.661], [5.263, 3.688, 21.85], [2.774, 1.93, 23.624], [3.087, 6.449, 15.048], [9.401, 5.44, 22.134], [3.748, 0.441, 17.995], [0.331, 1.937, 23.675], [9.132, 1.871, 19.903], [9.394, 3.828, 18.012], [6.609, 3.401, 17.68], [0.415, 5.542, 16.241], [6.45, 3.146, 15.548], [10.372, 5.57, 18.134], [6.56, 8.346, 16.711], [10.334, 8.85, 18.017], [5.264, 7.186, 21.84], [4.146, 5.436, 22.145], [2.74, 7.176, 21.66], [8.022, 1.944, 23.604], [7.818, 7.242, 19.572], [4.653, 1.958, 16.224], [4.334, 9.75, 15.934], [1.483, 7.185, 23.245], [1.481, 3.685, 23.251], [7.99, 3.69, 21.647], [9.162, 8.936, 19.999], [5.259, 1.973, 18.366], [7.99, 0.194, 21.646], [6.731, 0.191, 23.229], [3.98, 5.455, 20.055], [2.542, 0.38, 19.613], [8.022, 8.941, 23.596], [2.727, 3.714, 19.615], [4.003, 1.955, 20.064], [7.773, 0.155, 19.494], [2.738, 3.678, 21.667], [0.332, 8.938, 23.673], [4.147, 8.936, 22.138], [8.856, -0.185, 17.73], [1.483, 0.186, 23.247], [0.462, 6.994, 13.76], [0.018, 7.191, 21.851], [8.009, 3.607, 19.428], [5.583, 8.94, 23.659], [8.023, 5.444, 23.598], [6.733, 5.602, 19.038], [7.993, 7.188, 21.644], [3.565, 8.955, 19.895], [6.381, 0.306, 17.864], [5.261, 0.19, 21.844], [7.586, 10.011, 16.033], [5.237, 5.307, 17.732], [1.272, 7.404, 18.258], [5.193, 9.016, 17.875], [0.518, 9.016, 16.201], [0.787, 0.095, 14.673], [3.91, 4.666, 13.787], [1.621, 2.178, 19.143], [4.886, 7.924, 14.463], [8.778, 1.795, 14.024], [9.31, 0.065, 15.03], [0.092, 9.328, 12.362], [2.134, 0.964, 15.928], [8.309, 3.502, 15.105], [8.051, 3.083, 12.336], [9.081, 7.165, 17.983], [1.451, 7.199, 15.613], [10.023, 4.709, 14.074], [-0.006, 1.751, 17.484], [7.068, 1.249, 15.354]]}, "run_times": ["melt and quench of 2 cells with the learned potential PET-MAD, 64 runs (162 atoms): 1,805 to 4,701 s each on 4 vCPUs (AMD EPYC, Intel Xeon).", "r²SCAN relaxation, 128 runs (162 atoms): 118 to 1,779 s each on 16 vCPUs (AMD EPYC, Intel Xeon).", "HSE06 single point, 4 runs (162 atoms): 430 to 992 s each on 16 vCPUs (AMD EPYC, Intel Xeon)."]}